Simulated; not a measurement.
{"material": "amorphous SiO₂/largely crystalline HfO₂ with an oxide layer of 75% W and 25% Nb", "family": "dipole layers between amorphous silica and largely crystalline hafnia", "design": {"dopant": "W", "codopant": "Nb", "share": 25}, "added_cations_1e14_per_cm2": {"Nb": 1.81, "W": 5.44}, "method": "Learned potentials made this structure. NEP89 quenched the two films, and PET-MAD relaxed them, and then, with every mass set to 25 u, melted the middle of the stack at 5000 K, held it at 3200 K for 4.5 ps, cooled it to 1400 K in 9 ps and then to 100 K, and relaxed it. r²SCAN at 500 eV (PAW, Γ point, dipole correction) then relaxed it for up to 12 steps, towards 0.12 eV/Å. Atoms tagged 0 stayed where the potentials put them, and those tagged 2 moved as one body. The undoped stacks' and crystalline oxides' values were calculated beforehand in the DFT code, with the same PAW files. A threshold shift is the vacuum step of a blank, which is the same stack with a layer of HfO₂, less this stack's.", "check_against_measurements": "This method missed its check: for six elements, differences between mean shifts were 0.32 V off, where 0.25 was allowed and predicting no change gives 0.44. That supports a large change's direction, and not its size. The other quantities are unchecked. No measured shift was compared for Nb. No measured shift was compared for W.", "limits": "There is no silicon channel, gate metal or fixed charge, and the layer was put at the interface by hand. The potentials have no explicit long-range electrostatics. PET-MAD's energies favour large dipoles more than r²SCAN's do, so it probably exaggerates differences between layers. The slab's free faces can set its gap. The melt's height is fixed by an assumed volume for each oxide, which the added thickness mostly repeats.", "note": "This is one small glass. Its step scatters from glass to glass by 0.6 to 1.2 V, depending on the layer, so only the mean of many is a prediction. A state's shares are as the DFT code divides it among the atoms, and another division would give other shares.", "zero_of_the_shifts": "The blank only adds HfO₂ to HfO₂, which should shift nothing, yet its vacuum step lies 0.26 ± 0.05 V from that of the stack with no layer, for an unknown cause. So the zero of these shifts is unsure by about that much, and those from the blank were mostly more negative than the measured ones. This layer's mean shift is negative from the blank and positive from the stack with no layer, so the calculation doesn't show which way it moves a threshold.", "threshold_shift_of_all_cells_V": {"mean": -0.154, "standard_error": 0.077, "cells": 127, "mean_from_the_stack_with_no_layer": 0.11}, "r2SCAN": {"vacuum_step_hafnia_less_silica_eV": -1.28, "slab_gap_eV": 3.057, "highest_filled_state_shares": {"O": 0.95, "Si": 0.0, "Hf": 0.05, "W": 0.0, "Nb": 0.0}, "lowest_empty_state_shares": {"O": 0.38, "Si": 0.01, "Hf": 0.02, "W": 0.54, "Nb": 0.05}, "threshold_shift_V": -0.01, "largest_force_left_eV_per_angstrom": 0.066, "dopants": {"Nb": {"effective_coordination_number": 5.53, "oxygen_bond_angstrom": 1.978, "share_of_its_oxygens_on_Si": 0.17, "share_of_its_oxygens_on_Hf": 0.42}, "W": {"effective_coordination_number": 4.48, "oxygen_bond_angstrom": 1.832, "share_of_its_oxygens_on_Si": 0.23, "share_of_its_oxygens_on_Hf": 0.31}}, "Si_O_Si_bridges": 44, "oxygens_on_one_Si": 8, "O_O_bonds": 0}, "structure_from_the_learned_potentials": {"cell_angstrom": [10.5, 10.5, 31.0], "elements": "O Si O Si O O O Si Si Si Si O O O O O O O Si O O O O O O O O Si Si O O O Si Si Si Si O O O O O Si O Si Si O O Si O O O Si Si Si O O Si O O O O O O O O O O Si Si O O Si O O O Hf Hf O O O O Hf Hf O O Hf O O O Hf Hf O Hf O O O O O O Hf Hf Hf O Hf Hf O O O O O O O O O Hf Hf Hf O O O O Hf Hf O O O Hf O O Hf O Hf Hf O Hf O O O O Hf O O O O O O O W W O O O O W O O O O O O Nb O O O O W Nb O W O O O O W O", "tags": "0001110010001000011100110010001011000011000011100001111111001111101111101221112211222212211111211122221112111111111222212222221111212121221222221111111111111111111111111111111", "positions_angstrom": [[5.39, 8.342, 6.035], [2.246, 3.444, 6.119], [2.34, 6.485, 8.103], [10.097, 0.906, 13.588], [9.04, 5.267, 10.843], [3.855, 9.134, 12.589], [1.194, 2.421, 5.402], [0.856, 8.887, 6.618], [7.781, 4.419, 10.298], [4.861, 2.137, 6.734], [2.404, 6.354, 6.474], [0.125, 1.775, 7.727], [0.566, 0.529, 12.375], [1.341, 10.381, 6.18], [5.27, 7.155, 8.351], [6.27, 3.005, 6.746], [5.158, 4.375, 8.594], [3.153, 3.529, 10.138], [0.861, 0.294, 10.789], [5.725, 6.189, 13.404], [3.773, 2.955, 5.827], [7.704, 4.504, 8.63], [5.966, 10.288, 14.134], [3.9, 5.395, 11.712], [3.962, 6.274, 6.106], [1.108, 8.76, 8.215], [2.501, 7.719, 10.414], [6.443, 4.4, 7.598], [5.823, 9.786, 6.649], [7.312, 9.922, 6.06], [10.005, 9.899, 10.363], [1.628, 7.661, 5.879], [5.337, 5.01, 12.35], [6.932, 1.764, 11.014], [0.986, 2.712, 8.707], [5.941, 8.342, 9.206], [6.418, 5.698, 6.606], [5.719, 9.681, 8.278], [2.36, 10.136, 10.717], [8.661, 0.108, 13.601], [4.353, 1.982, 8.285], [0.433, 1.247, 6.223], [5.031, 0.62, 6.176], [8.786, 10.09, 6.613], [7.213, 0.835, 13.907], [4.909, 8.683, 10.416], [7.038, 7.387, 15.396], [1.553, 7.498, 9.117], [9.752, 8.802, 6.35], [9.444, 0.815, 5.761], [1.853, 4.984, 5.784], [2.682, 4.327, 11.496], [0.054, 5.236, 10.27], [3.42, 8.929, 11.026], [2.334, 5.847, 15.886], [0.388, 0.63, 15.004], [4.38, 9.975, 13.862], [5.512, 2.331, 10.469], [0.121, 3.906, 9.354], [8.699, 10.322, 8.228], [7.536, 8.416, 9.663], [6.45, 4.879, 11.16], [1.45, 0.789, 18.009], [0.226, 6.683, 9.559], [1.117, 1.664, 9.97], [2.088, 3.343, 7.718], [1.274, 5.09, 11.32], [8.472, 9.824, 9.73], [4.533, 3.099, 9.418], [7.467, 0.335, 10.503], [6.754, 1.664, 12.605], [5.295, 6.881, 6.749], [8.82, 4.042, 21.784], [7.794, 0.536, 25.594], [7.466, 9.286, 23.781], [4.808, 5.71, 21.383], [7.38, 0.576, 20.396], [0.782, 7.586, 21.916], [10.235, 0.541, 25.543], [4.937, 9.292, 23.585], [3.234, 9.414, 19.983], [2.193, 3.952, 19.995], [1.104, 4.036, 24.07], [2.543, 4.034, 25.596], [4.984, 7.54, 25.543], [8.94, 5.786, 25.17], [9.25, 5.123, 19.64], [7.794, 4.036, 25.598], [2.217, 2.286, 23.782], [9.979, 2.312, 21.485], [3.702, 5.669, 17.524], [3.612, 7.402, 21.428], [7.42, 3.873, 20.287], [8.791, 7.375, 21.386], [2.544, 0.535, 25.596], [8.59, 2.186, 19.955], [6.044, 9.279, 19.959], [0.83, 0.523, 21.863], [7.466, 2.287, 23.783], [3.688, 5.785, 25.171], [3.689, 9.284, 25.17], [6.354, 4.037, 24.071], [7.965, 7.15, 18.374], [10.183, 5.677, 21.463], [9.951, 9.3, 21.456], [2.216, 9.286, 23.781], [3.534, 0.591, 21.748], [6.111, 7.67, 21.917], [6.065, 4.016, 21.904], [0.87, 4.029, 21.917], [8.15, 5.11, 16.132], [3.545, 4.09, 21.6], [7.376, 4.298, 18.269], [3.35, 2.225, 19.837], [4.644, 2.305, 21.445], [1.103, 0.536, 24.07], [8.94, 2.286, 25.171], [10.235, 4.041, 25.54], [10.189, 2.293, 23.586], [8.806, 0.535, 21.825], [7.795, 7.536, 25.595], [1.104, 7.536, 24.068], [8.939, 9.286, 25.17], [2.544, 7.534, 25.594], [10.188, 9.295, 23.584], [10.187, 5.795, 23.584], [4.617, 9.332, 21.47], [4.061, 10.101, 17.658], [7.665, 4.582, 13.931], [2.04, 7.726, 20.141], [2.216, 5.784, 23.781], [2.075, 0.63, 20.174], [6.353, 7.536, 24.07], [6.069, 0.486, 21.938], [6.353, 0.535, 24.069], [6.552, 5.916, 20.219], [7.466, 5.785, 23.784], [10.235, 7.541, 25.541], [4.007, 5.319, 19.461], [3.689, 2.285, 25.172], [4.939, 2.292, 23.587], [4.984, 4.04, 25.543], [4.985, 0.537, 25.542], [4.937, 5.794, 23.586], [10.061, 3.185, 16.41], [0.741, 9.3, 19.92], [3.792, 9.122, 15.104], [6.594, 5.791, 15.032], [1.044, 4.579, 16.081], [3.62, 0.946, 13.763], [1.53, 8.976, 16.516], [4.66, 2.58, 15.66], [4.778, 7.48, 17.078], [0.529, 10.466, 16.743], [5.023, 3.711, 13.337], [2.149, 3.213, 15.267], [10.388, 5.662, 17.27], [9.482, 10.052, 17.321], [2.574, 3.312, 12.718], [9.784, 2.502, 13.556], [8.864, 3.439, 14.924], [2.614, 7.391, 18.163], [8.473, 9.358, 19.982], [1.236, 5.827, 20.101], [2.171, 4.269, 17.876], [3.492, 8.708, 16.895], [7.264, 7.758, 20.284], [0.844, 2.384, 20.012], [3.666, 2.721, 14.267], [7.615, 1.942, 15.063], [5.278, 5.207, 16.142], [8.049, 2.855, 10.621], [0.017, 4.908, 14.668], [8.65, 5.563, 17.936], [6.11, 2.233, 20.037]]}, "structure_after_r2SCAN": {"cell_angstrom": [10.5, 10.5, 31.0], "elements": "O Si O Si O O O Si Si Si Si O O O O O O O Si O O O O O O O O Si Si O O O Si Si Si Si O O O O O Si O Si Si O O Si O O O Si Si Si O O Si O O O O O O O O O O Si Si O O Si O O O Hf Hf O O O O Hf Hf O O Hf O O O Hf Hf O Hf O O O O O O Hf Hf Hf O Hf Hf O O O O O O O O O Hf Hf Hf O O O O Hf Hf O O O Hf O O Hf O Hf Hf O Hf O O O O Hf O O O O O O O W W O O O O W O O O O O O Nb O O O O W Nb O W O O O O W O", "tags": "0001110010001000011100110010001011000011000011100001111111001111101111101221112211222212211111211122221112111111111222212222221111212121221222221111111111111111111111111111111", "positions_angstrom": [[5.39, 8.342, 6.035], [2.246, 3.444, 6.119], [2.34, 6.485, 8.103], [10.211, 0.857, 13.569], [9.064, 5.277, 10.843], [3.878, 9.127, 12.572], [1.194, 2.421, 5.402], [0.856, 8.887, 6.618], [7.814, 4.424, 10.29], [4.861, 2.137, 6.734], [2.404, 6.354, 6.474], [0.125, 1.775, 7.727], [0.667, 0.49, 12.346], [1.341, 10.381, 6.18], [5.27, 7.155, 8.351], [6.27, 3.005, 6.746], [5.158, 4.375, 8.594], [3.213, 3.525, 10.192], [0.906, 0.281, 10.753], [5.848, 6.169, 13.402], [3.773, 2.955, 5.827], [7.704, 4.504, 8.63], [6.091, 10.243, 14.057], [3.946, 5.443, 11.742], [3.962, 6.274, 6.106], [1.108, 8.76, 8.215], [2.5, 7.716, 10.416], [6.443, 4.4, 7.598], [5.823, 9.786, 6.649], [7.312, 9.922, 6.06], [10.036, 9.896, 10.345], [1.628, 7.661, 5.879], [5.392, 5.021, 12.344], [6.99, 1.772, 11.009], [0.986, 2.712, 8.707], [5.941, 8.342, 9.206], [6.418, 5.698, 6.606], [5.719, 9.681, 8.278], [2.41, 10.137, 10.65], [8.768, 0.076, 13.542], [4.353, 1.982, 8.285], [0.433, 1.247, 6.223], [5.031, 0.62, 6.176], [8.786, 10.09, 6.613], [7.332, 0.811, 13.867], [4.922, 8.668, 10.418], [7.242, 7.367, 15.346], [1.553, 7.498, 9.117], [9.752, 8.802, 6.35], [9.444, 0.815, 5.761], [1.853, 4.984, 5.784], [2.735, 4.364, 11.521], [0.078, 5.236, 10.272], [3.435, 8.92, 11.013], [2.505, 5.753, 15.854], [0.512, 0.544, 14.97], [4.497, 9.947, 13.818], [5.569, 2.322, 10.452], [0.121, 3.906, 9.354], [8.699, 10.322, 8.228], [7.541, 8.417, 9.659], [6.481, 4.889, 11.136], [1.576, 0.75, 17.977], [0.23, 6.681, 9.556], [1.152, 1.669, 9.962], [2.088, 3.343, 7.718], [1.315, 5.095, 11.303], [8.493, 9.815, 9.728], [4.564, 3.089, 9.425], [7.504, 0.336, 10.502], [6.843, 1.677, 12.6], [5.295, 6.881, 6.749], [9.001, 3.97, 21.77], [7.971, 0.454, 25.579], [7.643, 9.204, 23.766], [4.985, 5.629, 21.373], [7.576, 0.5, 20.382], [0.965, 7.512, 21.897], [10.412, 0.459, 25.528], [5.114, 9.21, 23.57], [3.418, 9.334, 19.962], [2.374, 3.871, 19.979], [1.28, 3.954, 24.055], [2.72, 3.953, 25.581], [5.161, 7.459, 25.528], [9.117, 5.704, 25.155], [9.439, 5.056, 19.626], [7.971, 3.954, 25.583], [2.394, 2.204, 23.767], [10.16, 2.235, 21.472], [3.86, 5.62, 17.522], [3.797, 7.326, 21.412], [7.602, 3.793, 20.276], [8.972, 7.279, 21.36], [2.721, 0.453, 25.581], [8.777, 2.113, 19.947], [6.219, 9.165, 19.93], [1.011, 0.438, 21.843], [7.643, 2.205, 23.768], [3.865, 5.703, 25.156], [3.866, 9.202, 25.154], [6.53, 3.956, 24.056], [8.145, 7.068, 18.356], [10.373, 5.601, 21.453], [10.136, 9.217, 21.438], [2.393, 9.204, 23.766], [3.711, 0.511, 21.722], [6.304, 7.594, 21.902], [6.246, 3.94, 21.89], [1.051, 3.949, 21.901], [8.295, 5.065, 16.112], [3.726, 4.011, 21.584], [7.569, 4.196, 18.252], [3.536, 2.149, 19.817], [4.827, 2.223, 21.428], [1.28, 0.454, 24.055], [9.117, 2.205, 25.156], [10.412, 3.959, 25.525], [10.366, 2.211, 23.571], [8.986, 0.459, 21.81], [7.972, 7.454, 25.58], [1.281, 7.454, 24.053], [9.116, 9.204, 25.155], [2.721, 7.453, 25.579], [10.365, 9.213, 23.569], [10.364, 5.713, 23.569], [4.802, 9.249, 21.449], [4.179, 10.079, 17.619], [7.815, 4.544, 13.904], [2.226, 7.647, 20.122], [2.393, 5.703, 23.766], [2.261, 0.554, 20.157], [6.53, 7.454, 24.055], [6.248, 0.396, 21.913], [6.53, 0.454, 24.054], [6.712, 5.831, 20.197], [7.643, 5.703, 23.769], [10.412, 7.459, 25.526], [4.173, 5.266, 19.448], [3.866, 2.203, 25.157], [5.116, 2.21, 23.572], [5.161, 3.958, 25.528], [5.162, 0.456, 25.527], [5.114, 5.713, 23.571], [10.188, 3.132, 16.408], [0.92, 9.213, 19.901], [3.966, 9.084, 15.078], [6.768, 5.775, 15.006], [1.203, 4.507, 16.076], [3.756, 0.925, 13.738], [1.685, 8.912, 16.515], [4.806, 2.612, 15.608], [4.943, 7.469, 17.114], [0.675, 10.402, 16.719], [5.101, 3.694, 13.281], [2.262, 3.089, 15.296], [10.555, 5.611, 17.252], [9.635, 9.974, 17.299], [2.625, 3.386, 12.779], [9.915, 2.453, 13.558], [8.992, 3.397, 14.921], [2.769, 7.32, 18.133], [8.65, 9.272, 19.985], [1.421, 5.748, 20.096], [2.336, 4.21, 17.864], [3.646, 8.666, 16.863], [7.443, 7.669, 20.263], [1.029, 2.307, 20.005], [3.771, 2.698, 14.244], [7.744, 1.896, 15.04], [5.456, 5.217, 16.133], [8.102, 2.864, 10.612], [0.177, 4.847, 14.667], [8.828, 5.475, 17.931], [6.296, 2.159, 20.033]]}, "run_times": ["melt and quench of 2 cells with the learned potential PET-MAD, 64 runs (175 atoms): 2,221 to 6,387 s each on 4 vCPUs (AMD EPYC, Intel Xeon).", "r²SCAN relaxation, 128 runs (175 atoms): 112 to 1,471 s each on 16 vCPUs (AMD EPYC, Intel Xeon).", "HSE06 single point, 4 runs (175 atoms): 628 to 1,194 s each on 16 vCPUs (AMD EPYC, Intel Xeon)."]}